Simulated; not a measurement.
{"formula": "KMnPSe5", "space_group": "C2/m", "property": "orbital make-up of the electronic states", "method": {"name": "r²SCAN+rVV10, with Löwdin's projections of the states", "program": "our DFT code", "known_error": "In our tests on 61 crystals, our DFT code and VASP agreed within 0.05 eV on a centre and 1 point on a share nine times in ten, but another choice of orbitals often changes a share by 10 to 60% of itself, and typically moves a centre by 0.1 eV, or by 0.3 for an early metal's d and 0.7 for a metal's p."}, "notes": ["Our DFT code projects the states on free atoms' orbitals, made orthogonal by Löwdin's method, and our own script averages over energy, so counts and shares are approximate.", "A shell's centre is the mean energy of the middle 80% of its filled states, over all its element's atoms, and its marks are the means around their 10% and 90% points. Its count includes its share of the bonds, so a formally empty shell has one too.", "Energies are from the valence-band top, and states are counted down to −12 eV, or −17 for K 3p, P 3p and Se 4p. A shell may have gaps between its marks, so its centre is a mean and needn't be a level. Weight in a distant band can pull a mark far out, and the centre too.", "The shares of the highest filled and the lowest empty state are means over any states that are degenerate with them. Those within 0.3 eV can differ, since a flatter band nearby can outweigh that state.", "The rest of the states lies in shells that aren't named, such as most elements' outer s, or in no orbital, as between the atoms. Most metals' empty p shells aren't projected on, so their neighbours' counts and shares take in part of that weight.", "These states are calculated without spin–orbit coupling, which would split Se 4p.", "The remaining notes are on the crystal's structure and ground state.", "Without a U, the gap in r²SCAN+rVV10 of a compound with moments on an open d shell can be several times too narrow.", "r²SCAN+rVV10 can choose the wrong magnetic order, or give one to a crystal that really has none."], "values": {"filled_shells": {"K 3p": {"electrons_per_atom": 6.0, "centre_eV": -13.54, "lower_mark_eV": -13.7, "upper_mark_eV": -13.2}, "Mn 3d": {"electrons_per_atom": 5.4, "centre_eV": -3.26, "lower_mark_eV": -4.6, "upper_mark_eV": -1.7}, "P 3p": {"electrons_per_atom": 3.0, "centre_eV": null, "lower_mark_eV": null, "upper_mark_eV": -3.5}, "Se 4p": {"electrons_per_atom": 4.5, "centre_eV": -2.61, "lower_mark_eV": -5.7, "upper_mark_eV": -0.7}}, "shares_within_0.3_eV_of_the_valence_band_top_percent": {"Se 4p": 90, "Mn 3d": 6, "P 3p": 1, "the rest": 3}, "shares_within_0.3_eV_of_the_conduction_band_bottom_percent": {"Se 4p": 63, "Mn 3d": 30, "P 3p": 1, "the rest": 6}, "shares_of_the_highest_filled_state_percent": {"Se 4p": 92, "Mn 3d": 5, "the rest": 2}, "shares_of_the_lowest_empty_state_percent": {"Se 4p": 62, "Mn 3d": 32, "the rest": 6}}, "structure": {"cell": {"a": 18.343, "b": 7.255, "c": 6.508, "beta": 98.45}, "sites": [["K", "4i", 0.2249, 0, 0.2144], ["Mn", "4g", 0, 0.2384, 0], ["P", "4i", 0.3648, 0, 0.7741], ["Se", "4i", 0.0623, 0, 0.8385], ["Se", "4i", 0.2462, 0, 0.7259], ["Se", "4i", 0.4159, 0, 0.1116], ["Se", "8j", 0.0828, 0.2511, 0.3373]], "relaxed_in": "r²SCAN+rVV10", "starting_structure": "a calculated one from the Open Quantum Materials Database"}, "ground_state": {"method": "r²SCAN+rVV10", "program": "our DFT code", "energy_above_hull_meV_per_atom": 33, "magnetic_order": "antiferromagnetic"}, "notes_on_the_results": {"notes": ["Part of P 3p lies far down, among the s bands, which pull its lower mark down to −13.4 eV, and can pull its centre too, which comes out at −6.90 eV, so neither is given as a value.", "The highest energy at which K 3p holds most of the states is −13.51 eV, with no empty range between that and the next filled states."]}, "run_times": {"this_property": ["Our DFT code, r²SCAN+rVV10 single point with density of states (32 atoms, 75 k-points, 405-point k-mesh for the density of states, spin-polarised): 17 min on 16 vCPUs (Intel Xeon)."]}}